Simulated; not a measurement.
{"formula": "Ag2AuI4", "space_group": "P-42m", "property": "relaxed structure and formation energy", "method": {"name": "r²SCAN+rVV10", "program": "dft"}, "notes": ["A learned potential took the relaxation's first steps, and DFT finished it. No distortion of lower symmetry was looked for, except any that an order of spins or orbitals brings, so the crystal may be unstable against one.", "The values with spin–orbit coupling rest on a further run, with no atom moved. All the others leave it out.", "The hull is built from a list of measured and predicted phases of these elements, in the same method. Most of those were relaxed by a learned potential and then loosely by DFT, which in a few left the potential's cell as it was.", "In our tests the cohesive energies of 22 transition metals missed by 0.4 eV per atom on average, and a compound carries its elements' errors in proportion.", "The states at the Fermi level are averaged over about 0.1 eV.", "The formation energy is relative to fcc Ag, fcc Au and solid I₂.", "Our list of phases has no other structure of this formula, so none was compared."], "structure": {"cell": {"a": 6.34, "c": 5.989}, "sites": [["Ag", "2e", 0.5, 0, 0], ["Au", "1b", 0.5, 0.5, 0.5], ["I", "4n", 0.2333, 0.2333, 0.2749]], "relaxed_in": "r²SCAN+rVV10", "before_relaxation": {"source": "a calculated one from the Alexandria database", "space_group": "P-42m", "cell": {"a": 6.458, "c": 6.255}, "sites": [["Ag", "2e", 0.5, 0, 0], ["Au", "1b", 0.5, 0.5, 0.5], ["I", "4n", 0.2408, 0.2408, 0.2661]]}}, "values": {"formation_energy_eV_per_atom": -0.097, "energy_above_hull_meV_per_atom": 86, "cohesive_energy_eV_per_atom": 2.38, "band_gap_eV": 0.0, "states_at_fermi_level_per_eV_per_atom": 0.85, "unenhanced_sommerfeld_coefficient_mJ_per_K2_per_mol_of_atoms": 2.01, "density_g_per_cm3": 6.35, "volume_Å3_per_atom": 34.38, "magnetic_order": "none", "formation_energy_with_spin_orbit_eV_per_atom": -0.091, "band_gap_with_spin_orbit_eV": 0.0, "states_at_fermi_level_with_spin_orbit_per_eV_per_atom": 0.77, "dimensions_of_bonding": 3, "is_polar": false, "nearest_neighbours_Å": {"Au–I": 2.74, "Ag–I": 2.78}, "neighbours": {"Ag": "4 I at 2.78 Å [AgI₄ tetrahedron, angles 105 to 116°]", "Au": "4 I at 2.74 Å [AuI₄ tetrahedron, angles 104 to 121°]", "I": "1 Au at 2.74 Å and 2 Ag at 2.78 Å"}, "lowest_mixture_of_other_formulas": [{"formula": "AgAuI4", "space_group": "C2/c", "share_of_atoms": 0.571, "formation_energy_eV_per_atom": -0.141, "structure_is_from": "Alexandria"}, {"formula": "AgI", "space_group": "P6_3mc", "share_of_atoms": 0.381, "formation_energy_eV_per_atom": -0.269, "structure_is_from": "the Materials Project"}, {"formula": "Au", "share_of_atoms": 0.048}], "energy_above_that_mixture_meV_per_atom": 86}, "notes_on_the_results": {"notes": ["Through its 4 I, Ag shares corners with 4 Ag (Ag–I–Ag 107°) and 4 Au. Through its 4 I, Au shares corners with 8 Ag.", "No lower state came from starting with parallel or opposed spins."], "on_the_method": {"known_error": "On compounds with a large volume per atom in our tests, it missed measured formation enthalpies by 0.06 eV per atom and volumes by 1.7% on average. Its competing phases and elements may have used any of our builds. Put on one zero, their energies agreed within 0.13 meV per atom in nine of ten, but about one magnetic run in fifty ended in another state."}}, "run_times": {"relaxation_and_ground_state": ["The learned potential PET-MAD, first guess at the structure, which DFT may not use (7 atoms): 12 s on 4 vCPUs (AMD EPYC).", "r²SCAN+rVV10 single point, 12 runs: from 10 s (7 atoms, 96 k-points, light settings) to 76 s (14 atoms, 48 k-points, spin-polarised, light settings) on 4 vCPUs (Intel Xeon), summing to 5.6 min.", "r²SCAN+rVV10 single point, 6 runs (14 atoms, spin-polarised, light settings): from 6 s to 36 s (both of those: 75 k-points) on 16 vCPUs, summing to 2.1 min.", "r²SCAN+rVV10 relaxation (7 atoms, 144 k-points, 6 steps): 6 s on 16 vCPUs (AMD EPYC).", "r²SCAN+rVV10 single point with band energies (7 atoms, 180 k-points, bands at 100 k-points): 24 s on 16 vCPUs (Intel Xeon).", "r²SCAN+rVV10 single point with density of states (7 atoms, 5×5×5 k-mesh, 10×10×10 k-mesh for the density of states): 12 s on 16 vCPUs (Intel Xeon).", "r²SCAN+rVV10+SOC single point with density of states (7 atoms, 5×5×5 k-mesh, 10×10×10 k-mesh for the density of states): 63 s on 16 vCPUs (Intel Xeon).", "Together these used 86 vCPU-minutes."]}}